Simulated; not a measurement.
{"formula": "Zr2BiAs", "space_group": "R3m", "property": "Bader charges", "method": {"name": "r²SCAN, with Bader's analysis of the density", "program": "our DFT code", "known_error": "In our tests on over 100 crystals, our DFT code's and VASP's mean charges of an element differed by 0.01 e in the median, and by about 0.3 e at most, in perchlorates, where our DFT code's match a calculation with all the electrons."}, "notes": ["Sites are numbered by element in the order of the structure's list, and are given only where an element's atoms differ by 0.05 e or more.", "A Bader charge is not an oxidation state: in a salt it's usually smaller, and in an alloy it also counts how the atoms share the space.", "Our own script averages the atoms' charges, and gives any maximum of the density on a bond between two like atoms of a non-metal or metalloid to those atoms.", "Electrons between the atoms, as in an electride, count as an atom's unless the density has a maximum there.", "The values leave out spin–orbit coupling."], "caution": "The crystal's structure or ground state is in some doubt; see the notes after the results.", "values": {"mean_charges_e": {"Zr": 1.5, "Bi": -1.18, "As": -1.81}, "charges_of_unlike_sites_e": {"Zr1": 1.55, "Zr2": 1.45}, "mean_basin_volumes_Å3": {"Zr": 16.1, "Bi": 33.8, "As": 26.5}}, "structure": {"cell": {"a": 3.923, "c": 20.838}, "sites": [["Zr", "3a", 0, 0, 0], ["Zr", "3a", 0, 0, 0.1945], ["Bi", "3a", 0, 0, 0.4297], ["As", "3a", 0, 0, 0.5986]], "relaxed_in": "r²SCAN", "starting_structure": "a calculated one from the Alexandria database"}, "ground_state": {"method": "r²SCAN", "program": "our DFT code", "energy_above_hull_meV_per_atom": 46, "magnetic_order": "none"}, "notes_on_the_results": {"notes": ["The remaining notes are on the crystal's structure and ground state.", "The crystal lies 46 meV per atom above another structure of this formula, one from OQMD in space group P6_3/mmc.", "Spin–orbit coupling takes the ground state's density of states at the Fermi level from 0.09 to 0.07 per eV per atom."]}, "run_times": {"this_property": ["Our DFT code, r²SCAN single point with Bader charges (4 atoms, 2,704 k-points): 78 s on 4 vCPUs (Intel Xeon)."]}}